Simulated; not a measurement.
{"formula": "LiH2PO4", "space_group": "Pna2_1", "property": "spin–orbit splittings at the band edges", "method": {"name": "r²SCAN with spin–orbit coupling", "program": "dft", "known_error": "In our tests on 11 semiconductors with no atom heavier than tellurium, r²SCAN's split-off energies were typically 5% under the measured ones (in Carrier and Wei, arXiv:cond-mat/0403409), while its gaps are usually too narrow, and its spin splittings have had only one test against measurement (Sakano et al., arXiv:1205.3005)."}, "notes": ["The bands, and so the gap, were made self-consistent with spin–orbit coupling, with no atom moved.", "The remaining notes are on the crystal's structure and ground state.", "The gap in r²SCAN is typically 20 to 30% too narrow, by our tests."], "structure": {"cell": {"a": 6.249, "b": 7.606, "c": 6.862}, "sites": [["Li", "4a", 0.0128, 0.2299, 0], ["H", "4a", -0.0217, 0.1055, 0.5627], ["H", "4a", 0.0452, 0.6415, 0.8859], ["P", "4a", 0.2022, 0.571, 0.1732], ["O", "4a", 0.0667, 0.4087, 0.1936], ["O", "4a", 0.0695, 0.004, 0.5994], ["O", "4a", 0.1154, 0.6951, 0.0057], ["O", "4a", 0.2293, 0.6854, 0.3495]], "relaxed_in": "r²SCAN", "starting_structure": "a measured one from the Crystallography Open Database"}, "values": {"r²SCAN_gap_without_the_coupling_eV": 6.35, "r²SCAN_gap_with_the_coupling_eV": 6.35, "valence_top_at": "Γ", "conduction_bottom_at": "Γ", "valence_spin_splitting_meV": 0, "valence_spin_splitting_coefficient_α_eV_Å": "under 0.05", "conduction_spin_splitting_meV": 0, "conduction_spin_splitting_coefficient_α_eV_Å": "under 0.05"}, "ground_state": {"method": "r²SCAN", "program": "dft", "energy_above_hull_meV_per_atom": 0, "magnetic_order": "none"}, "notes_on_the_results": {"notes": ["Without the coupling, neither edge is a threefold level that lies clear of the other bands, so no split-off energy is given.", "Spins at the valence edge: the band's two branches lie within 1 meV of each other. Near Γ they have no splitting that is linear in k, or one with a coefficient under 0.05 eV Å.", "Spins at the conduction edge: the band's two branches lie within 1 meV of each other. Near Γ they have no splitting that is linear in k, or one with a coefficient under 0.05 eV Å."]}, "run_times": {"this_property": ["r²SCAN+SOC single point with band energies (32 atoms, 36 k-points, with a search for the band edges over many further k-points): 92 s on 16 vCPUs (AMD EPYC)."]}}